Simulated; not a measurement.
{"formula": "SrCaMg2F8", "space_group": "I-4", "property": "refractive index and optical absorption", "method": {"name": "r²SCAN by independent particles, moved to HSE06's gap, without excitons, local fields, phonons or spin–orbit coupling", "program": "dft", "known_error": "In our tests on 54 crystals with direct gaps over 1.2 eV, it missed the refractive index measured below the gap by 3% on average, while Abbe numbers were about a quarter too high, and absorption near the edge was often only half the measured."}, "notes": ["The onsets rest on HSE06's gap, which is too narrow in such halides, and leave out excitons, which lower a real edge and so take back part of that error. In our tests on five, that gap lay from 1.5 eV under the measured edge of absorption to 0.3 above it.", "The remaining notes are on the crystal's structure and ground state.", "The gap of a halide in r²SCAN is typically 25 to 35% too narrow, by our tests."], "structure": {"cell": {"a": 5.33, "c": 11.206}, "sites": [["Sr", "2a", 0, 0, 0], ["Ca", "2c", 0, 0.5, 0.25], ["Mg", "2b", 0, 0, 0.5], ["Mg", "2d", 0, 0.5, 0.75], ["F", "8g", 0.165, 0.252, 0.4089], ["F", "8g", 0.1827, 0.749, 0.8346]], "relaxed_in": "r²SCAN", "starting_structure": "a calculated one from the Alexandria database"}, "values": {"refractive_index_at_long_wavelengths": 1.42, "electronic_permittivity": 2.02, "refractive_index_at_589_nm": 1.43, "birefringence_at_long_wavelengths": 0.001, "birefringence_at_589_nm": 0.001, "abbe_number": 110, "onset_of_direct_absorption_at_1_per_μm_eV": 9.19, "onset_above_band_gap_eV": 0.04, "onset_of_direct_absorption_at_10_per_μm_eV": 9.74, "direct_absorption_at_589_nm_per_μm": 0, "efficiency_of_an_ideal_solar_cell_0.5_μm_thick_by_direct_absorption_percent": 0.0}, "ground_state": {"method": "r²SCAN", "program": "dft", "energy_above_hull_meV_per_atom": 67, "magnetic_order": "none"}, "notes_on_the_results": {"notes": ["Every transition is moved up by 1.39 eV, which makes the least direct gap 9.17 eV, as in HSE06. That is also its band gap, to within 0.02 eV.", "The transition across r²SCAN's least direct gap, at Γ, is allowed: its Kane energy 2|p|²/m is 2.98 eV, as a mean over polarisations (4.5 across c and 0.00 along c). That is summed over the 2 transitions within about 0.03 eV of the lowest. Another strong transition lies only 0.05 eV higher, and isn't counted.", "The polarisations' onsets lie close together: their spread, from where one reaches 1 per μm to where all do, is 0.04 eV.", "Up to 16 eV, the mean ε₂, smoothed by 0.1 eV, has a peak of 2.4 at 13.1 eV."]}, "run_times": {"this_property": ["HSE06 single point with band energies (12 atoms, 32 k-points, bands at 3 k-points): 18 s on 16 vCPUs (AMD EPYC).", "r²SCAN single point with independent-particle optics, 2 runs (12 atoms, 128 k-points): 17 s (1 k-point for the optics, 39 empty bands) and 3.2 min (53 empty bands, k·p interpolation between the k-points) on 4 vCPUs (AMD EPYC).", "Together these used 19 vCPU-minutes."]}}